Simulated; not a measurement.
{"formula": "CsK2Ag3P2", "space_group": "R-3m", "property": "band gap", "method": {"name": "HSE06, without phonons or spin–orbit coupling, but for the values that name the coupling", "program": "dft", "known_error": "In our tests on 80 compounds of Cu or Ag, HSE06 missed the measured gap by 0.35 eV on average, and was usually too narrow."}, "notes": ["Coordinates of k are in the reciprocal axes of the conventional cell."], "structure": {"cell": {"a": 5.948, "c": 21.074}, "sites": [["Cs", "3a", 0, 0, 0], ["K", "6c", 0, 0, 0.4072], ["Ag", "9d", 0.5, 0, 0.5], ["P", "6c", 0, 0, 0.2497]], "relaxed_in": "r²SCAN+rVV10", "starting_structure": "a calculated one, made by putting other elements into a structure from the Materials Project or the Crystallography Open Database and relaxing it with the learned potential PET-OMat"}, "values": {"band_gap_eV": 1.61, "gap_type": "direct", "valence_top_at": "zone-boundary point k = (0, 0, 1.5)", "conduction_bottom_at": "zone-boundary point k = (0, 0, 1.5)", "least_direct_gap_eV": 1.61, "band_gap_with_spin_orbit_eV": 1.58}, "ground_state": {"method": "r²SCAN+rVV10", "program": "dft", "energy_above_hull_meV_per_atom": 0, "band_gap_eV": 1.23, "magnetic_order": "none"}, "notes_on_the_results": {"notes": ["The gap with spin–orbit coupling is HSE06's, less the 0.03 eV that the coupling takes from the gap in r²SCAN on this structure."]}, "run_times": {"this_property": ["HSE06 single point with band energies (8 atoms, 108 k-points, bands at 3 k-points): 25 s on 16 vCPUs (AMD EPYC).", "r²SCAN single point, 2 runs (8 atoms): 4 s (50 k-points) and 6 s (196 k-points) on 4 vCPUs (AMD EPYC 9R45).", "r²SCAN single point with band energies, 2 runs (8 atoms, 50 k-points): 8 s (bands at 12 k-points) and 11 s (bands at 48 k-points) on 4 vCPUs (Intel Xeon 6975P-C).", "r²SCAN+SOC single point with band energies (8 atoms, 50 k-points, with a search for the band edges over many further k-points): 8 s on 16 vCPUs (Intel Xeon).", "Together these used 11 vCPU-minutes.", "Of these, the runs added for a study of the band edges with spin–orbit coupling (methods run: r²SCAN, r²SCAN+SOC) used 4.1 vCPU-minutes.", "A calculation may also rest on runs that weren't added for it."]}}